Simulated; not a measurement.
{"formula": "CeCo2CmO6", "space_group": "P2_1", "property": "Bader charges", "method": {"name": "r²SCAN+U (U = 1 eV on Ce and 2.3 eV on Co), with Bader's analysis of the density", "program": "our DFT code", "known_error": "In our tests on over 100 crystals, our DFT code's and VASP's mean charges of an element differed by 0.01 e in the median, and by about 0.3 e at most, in perchlorates, where our DFT code's match a calculation with all the electrons."}, "notes": ["Sites are numbered by element in the order of the structure's list, and are given only where an element's atoms differ by 0.05 e or more.", "A Bader charge is not an oxidation state: in a salt it's usually smaller, and in an alloy it also counts how the atoms share the space.", "Our own script averages the atoms' charges, and gives any maximum of the density on a bond between two like atoms of a non-metal or metalloid to those atoms.", "The values leave out spin–orbit coupling.", "The remaining notes are on the crystal's structure and ground state.", "The crystal's relaxation began in space group Pmc2_1 with 20 atoms in the primitive cell, and didn't keep that symmetry.", "Nearly all the compounds of Cm from which the hull is built are copies of like elements' compounds, so a missing competing phase is likelier than usual.", "In our tests on oxides, the gap in r²SCAN with a U missed measured ones by 0.5 eV on average, and was about as often too wide as too narrow.", "With spin–orbit coupling a gap in r²SCAN+U is usually too narrow, so it needn't be nearer the real one than the gap without.", "r²SCAN+U can choose the wrong magnetic order, or give one to a crystal that really has none.", "With a U, an order of the d orbitals can distort a crystal far more than it really does."], "caution": "The crystal's structure or ground state is in some doubt; see the notes after the results.", "values": {"mean_charges_e": {"Ce": 2.4, "Co": 1.53, "Cm": 2.13, "O": -1.27}, "charges_of_unlike_sites_e": {"Co1": 1.39, "Co2": 1.67, "O1": -1.26, "O2": -1.26, "O3": -1.26, "O4": -1.23, "O5": -1.3, "O6": -1.29}, "mean_basin_volumes_Å3": {"Ce": 14.9, "Co": 8.0, "Cm": 16.0, "O": 11.7}}, "structure": {"cell": {"a": 5.366, "b": 5.751, "c": 7.583, "beta": 90.25}, "sites": [["Ce", "2a", 0.2294, 0, 0.001], ["Co", "2a", 0.2509, 0.4262, 0.2491], ["Co", "2a", 0.2537, 0.4257, 0.7445], ["Cm", "2a", 0.2735, 0.8534, 0.4996], ["O", "2a", 0.0577, 0.7359, 0.1877], ["O", "2a", 0.0649, 0.7342, 0.8158], ["O", "2a", 0.1428, 0.4586, 0.5094], ["O", "2a", 0.365, 0.3865, 0.9914], ["O", "2a", 0.4352, 0.1207, 0.6977], ["O", "2a", 0.436, 0.1155, 0.295]], "relaxed_in": "r²SCAN+U (U = 1 eV on Ce and 2.3 eV on Co)", "starting_structure": "a guess, made by putting other elements into another crystal's structure, with its cell estimated from like compounds, by learned potentials and a fit to DFT's volumes"}, "ground_state": {"method": "r²SCAN+U", "program": "our DFT code", "energy_above_hull_meV_per_atom": 67, "magnetic_order": "ferrimagnetic", "kind_of_order_is_decided_in_this_method": false}, "notes_on_the_results": {"notes": ["The remaining notes are on the crystal's structure and ground state.", "The magnetic order is undecided, since the lowest states are too close to rank with confidence.", "Against the structure on which the magnetic orders were first compared, the lowest one's relaxation shifts atoms by up to 0.07 Å."]}, "run_times": {"this_property": ["Our DFT code, r²SCAN+U single point with Bader charges (20 atoms, 72 k-points, spin-polarised): 67 s on 16 vCPUs (Intel Xeon)."]}}